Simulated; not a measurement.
{"formula": "La5Ga3", "space_group": "C2/m", "property": "relaxed structure and formation energy", "method": {"name": "r²SCAN", "program": "dft", "known_error": "On alloys and other crystals with few anions or none in our tests, it missed measured formation enthalpies by 0.05 eV per atom and volumes by 1.5% on average. Its competing phases and elements may have used any of our builds. Put on one zero, their energies agreed within 0.13 meV per atom in nine of ten, but about one magnetic run in fifty ended in another state."}, "notes": ["A learned potential took the relaxation's first steps, and DFT finished it. No distortion of lower symmetry was looked for, except any that an order of spins or orbitals brings, so the crystal may be unstable against one.", "The hull is built from a list of measured and predicted phases of these elements, in the same method. Most of those were relaxed by a learned potential and then loosely by DFT, which in a few left the potential's cell as it was.", "The states at the Fermi level are averaged over about 0.1 eV.", "A label such as La1 counts that element's sites, in the structure's order.", "The formation energy is relative to double hcp La and α-Ga."], "values": {"formation_energy_eV_per_atom": -0.518, "energy_above_hull_meV_per_atom": 40, "cohesive_energy_eV_per_atom": 4.04, "band_gap_eV": 0.0, "states_at_fermi_level_per_eV_per_atom": 0.94, "unenhanced_sommerfeld_coefficient_mJ_per_K2_per_mol_of_atoms": 2.22, "density_g_per_cm3": 6.12, "volume_Å3_per_atom": 30.65, "magnetic_order": "none", "dimensions_of_bonding": 3, "is_polar": false, "nearest_neighbours_Å": {"Ga–Ga": 2.77, "La–Ga": 3.13}, "neighbours": {"La1": "6 Ga (2 at 3.22, 2 at 3.26 and 2 at 3.35 Å) and 6 La (2 at 3.62, 2 at 3.72 and 2 at 3.81 Å)", "La2": "6 Ga (2 at 3.18, 2 at 3.28 and 2 at 3.45 Å) and 6 La (2 at 3.62, 2 at 3.65 and 2 at 3.98 Å)", "La3": "4 Ga (2 at 3.18, 1 at 3.22 and 1 at 3.26 Å) and 6 La (2 at 3.75, 2 at 3.81 and 2 at 4.01 Å)", "La4": "4 Ga at 3.13 to 3.36 Å and 7 La at 3.65 to 4.01 Å", "Ga1": "1 Ga at 2.77 Å and 8 La at 3.22 to 3.28 Å", "Ga2": "8 La at 3.13 to 3.45 Å and 1 Ga at 3.34 Å"}, "lowest_mixture_of_other_formulas": [{"formula": "La3Ga2", "space_group": "C2/c", "share_of_atoms": 0.625, "formation_energy_eV_per_atom": -0.583, "structure_is_by_analogy": true}, {"formula": "La2Ga", "space_group": "Pnma", "share_of_atoms": 0.375, "formation_energy_eV_per_atom": -0.494, "structure_is_by_analogy": true}], "energy_above_that_mixture_meV_per_atom": 32}, "measured": ["Measured on La5Ga3 (P4/ncc): volume 30.02 Å³/atom (diffraction)."], "structure": {"cell": {"a": 9.033, "b": 15.394, "c": 7.054, "beta": 90.44}, "sites": [["La", "4g", 0, 0.1391, 0], ["La", "4h", 0, 0.1933, 0.5], ["La", "4i", 0.2738, 0, 0.2805], ["La", "8j", 0.1325, 0.3794, 0.2296], ["Ga", "4i", 0.0801, 0, 0.668], ["Ga", "8j", 0.1987, 0.2974, 0.797]], "relaxed_in": "r²SCAN", "before_relaxation": {"source": "a guess, made by putting other elements into another crystal's structure, and relaxing or resizing it with learned potentials", "space_group": "C2/m", "cell": {"a": 9.071, "b": 15.534, "c": 6.807, "beta": 91.12}, "sites": [["La", "4g", 0, 0.1374, 0], ["La", "4h", 0, 0.1946, 0.5], ["La", "4i", 0.2769, 0, 0.2877], ["La", "8j", 0.1337, 0.3768, 0.2292], ["Ga", "4i", 0.0809, 0, 0.6682], ["Ga", "8j", 0.1981, 0.3007, 0.7899]]}}, "notes_on_the_results": {"notes": ["The crystal lies 40 meV per atom above another structure of this formula, a measured one (COD 1528254) in space group P4/ncc. That structure has a formation energy of −0.557 eV per atom and 30.0 Å³ per atom, and is listed with 32 atoms in its primitive cell. On its own mesh of k-points, that structure's gap is zero in r²SCAN.", "The relaxed crystal is itself among the listed phases, one built by analogy with a form of Tm₅Ga₃.", "No lower state came from starting with parallel or opposed spins."]}, "run_times": {"relaxation_and_ground_state": ["The learned potential PET-MAD, first guess at the structure, which DFT may not use (16 atoms): 16 s on 4 vCPUs (Intel Xeon).", "r²SCAN single point (16 atoms, 24 k-points, spin-polarised): 3.5 min on 4 vCPUs (Intel Xeon).", "r²SCAN single point, 17 runs: from 19 s (16 atoms, 96 k-points, light settings) to 3.0 min (16 atoms, 90 k-points, spin-polarised, light settings) on 16 vCPUs (Intel Xeon), summing to 19 min.", "r²SCAN relaxation (16 atoms, 96 k-points, 7 steps): 40 s on 16 vCPUs (Intel Xeon).", "r²SCAN single point with band energies (16 atoms, 90 k-points, bands at 145 k-points): 56 s on 16 vCPUs (Intel Xeon).", "Together these used 5.7 vCPU-hours."]}}